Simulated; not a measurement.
{"formula": "Rb2YNpTe4", "space_group": "P2/m", "property": "relaxed structure and formation energy", "method": {"name": "r²SCAN+rVV10", "program": "dft", "known_error": "On compounds of Pa to Cm in our tests, with or without rVV10, it missed over 50 measured formation enthalpies by 0.07 to 0.08 eV per atom and 147 volumes by 2.2% on average."}, "notes": ["A learned potential took the relaxation's first steps, and DFT finished it. No distortion of lower symmetry was looked for, except any that an order of spins or orbitals brings, so the crystal may be unstable against one.", "The values with spin–orbit coupling rest on a further run, with no atom moved and the spins started along c. All the others leave it out. With Pa to Cm we haven't tested the coupling's effect on the formation energy against measurement, and it can differ much between functionals and between programs.", "The hull is built from a list of measured and predicted phases of these elements, in the same method. Most of those were relaxed by a learned potential and then loosely by DFT, which in a few left the potential's cell as it was.", "In our tests the cohesive energies of 22 transition metals missed by 0.4 eV per atom on average, and a compound carries its elements' errors in proportion.", "In our tests the cohesive energies of Th to Cm missed by up to 1 eV per atom.", "A label such as Rb1 counts that element's sites, in the structure's order.", "The formation energy is relative to bcc Rb, hcp Y (ferromagnetic in r²SCAN+rVV10, unlike the real metal; the moments lower that metal by about 40 meV per Y atom), α-Np and trigonal Te.", "Our list of phases has no other structure of this formula, so none was compared.", "A partly filled 5f shell has several states in r²SCAN, and a calculation can end in one that is up to 0.1 eV per atom above the lowest, with another gap and another ranking of the magnetic orders.", "The moments on neptunium are the spins alone, without the orbital moment, which opposes the spin and is usually as large or larger. The real moments on neptunium, and their order, may be quite different, or they may vanish.", "Neptunium has no stable isotope, so this crystal is radioactive.", "Its gap is called direct or indirect in the zone of the magnetic cell, which is twice as large as the crystal's primitive cell and folds its bands.", "With moments on an open 5f shell, the gap in r²SCAN+rVV10 was typically one to two thirds of HSE06's in our tests, both without spin–orbit coupling, which may narrow them.", "With spin–orbit coupling a gap in r²SCAN+rVV10 is usually too narrow, so it needn't be nearer the real one than the gap without.", "r²SCAN+rVV10 can choose the wrong magnetic order, or give one to a crystal that really has none."], "caution": "Some of these results are doubtful; see the notes after them.", "values": {"formation_energy_eV_per_atom": -1.543, "energy_above_hull_meV_per_atom": 3, "cohesive_energy_eV_per_atom": 4.16, "band_gap_eV": 1.19, "gap_is_direct": true, "least_direct_gap_eV": 1.19, "density_g_per_cm3": 5.53, "volume_Å3_per_atom": 37.82, "magnetic_order": "antiferromagnetic", "kind_of_order_is_decided_in_this_method": false, "net_moment_μB_per_formula_unit": 0.0, "formation_energy_with_spin_orbit_eV_per_atom": -1.508, "band_gap_with_spin_orbit_eV": 0.92, "dimensions_of_bonding": 3, "is_polar": false, "nearest_neighbours_Å": {"Y–Te": 3.11, "Np–Te": 3.16, "Rb–Te": 3.6}, "neighbours": {"Rb1": "6 Te at 3.60 Å [RbTe₆ octahedron, angles 77 to 103°]", "Rb2": "6 Te (4 at 3.64 and 2 at 3.65 Å) [RbTe₆ octahedron, angles 77 to 103°]", "Y": "6 Te (2 at 3.11 and 4 at 3.12 Å) [YTe₆ octahedron, angles 86 to 94°]", "Np": "6 Te (4 at 3.16 and 2 at 3.17 Å) [NpTe₆ octahedron, angles 86 to 94°]", "Te1": "2 Y at 3.12 Å, 1 Np at 3.17 Å and 3 Rb (1 at 3.60 and 2 at 3.64 Å)", "Te2": "1 Y at 3.11 Å, 2 Np at 3.16 Å and 3 Rb (2 at 3.60 and 1 at 3.65 Å)"}, "lowest_mixture_of_other_formulas": [{"formula": "RbNpTe2", "space_group": "R-3m", "share_of_atoms": 0.5, "formation_energy_eV_per_atom": -1.432, "structure_is_from": "Alexandria"}, {"formula": "RbYTe2", "space_group": "R-3m", "share_of_atoms": 0.5, "formation_energy_eV_per_atom": -1.66, "structure_is_by_analogy": true}], "energy_above_that_mixture_meV_per_atom": 3}, "structure": {"cell": {"a": 7.876, "b": 4.555, "c": 8.838, "beta": 107.38}, "sites": [["Rb", "1a", 0, 0, 0], ["Rb", "1e", 0.5, 0.5, 0], ["Y", "1f", 0, 0.5, 0.5], ["Np", "1g", 0.5, 0, 0.5], ["Te", "2m", 0.229, 0, 0.7033], ["Te", "2n", 0.2594, 0.5, 0.2948]], "relaxed_in": "r²SCAN+rVV10", "before_relaxation": {"source": "a calculated one from the Alexandria database", "space_group": "P2/m", "cell": {"a": 7.939, "b": 4.567, "c": 8.923, "beta": 107.2}, "sites": [["Rb", "1a", 0, 0, 0], ["Rb", "1e", 0.5, 0.5, 0], ["Y", "1f", 0, 0.5, 0.5], ["Np", "1g", 0.5, 0, 0.5], ["Te", "2m", 0.2291, 0, 0.6999], ["Te", "2n", 0.2635, 0.5, 0.3002]]}}, "notes_on_the_results": {"notes": ["Through its 6 Te, Y shares edges with 2 Y and 4 Np. Through its 6 Te, Np shares edges with 4 Y and 2 Np. That count leaves out Rb.", "Its orders lie further apart than couplings of spins could put them, mostly by their fillings of the 5f orbitals, so the order is in doubt."]}, "run_times": {"relaxation_and_ground_state": ["The learned potential PET-OMat, first guess at the structure, which DFT may not use (8 atoms): 18 s on 4 vCPUs (AMD EPYC).", "r²SCAN+rVV10 single point, 6 runs (8 atoms, spin-polarised): from 56 s (36 k-points, light settings) to 2.3 min (32 k-points) on 4 vCPUs (Intel Xeon), summing to 7.5 min.", "r²SCAN+rVV10 single point, 8 runs (spin-polarised): from 16 s (16 atoms, 24 k-points, light settings) to 1.9 min (8 atoms, 128 k-points) on 16 vCPUs, summing to 6.3 min.", "r²SCAN+rVV10 relaxation, 6 runs (spin-polarised): from 2.2 min (8 atoms, 140 k-points, 2 steps) to 4.7 min (16 atoms, 16 k-points, 6 steps) on 16 vCPUs, summing to 21 min.", "r²SCAN+rVV10 single point with band energies, 3 runs (16 atoms, spin-polarised): from 55 s (16 k-points, bands at 11 k-points) to 4.8 min (4×4×4 k-mesh, bands at 50 k-points) on 16 vCPUs, summing to 9.8 min.", "r²SCAN+rVV10+SOC single point with band energies, 2 runs (16 atoms, 16 k-points): 23 min (bands at 11 k-points) and 31 min (with a search for the band edges over many further k-points) on 16 vCPUs.", "Together these used 25 vCPU-hours."]}}